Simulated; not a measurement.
{"formula": "Ag2Ga2SeS3", "space_group": "C2", "property": "point defect", "of": {"defect": "Se vacancy"}, "method": {"name": "DD-RSH-CAM supercell at one k-point, with the atoms held where r²SCAN left them after a search in PBEsol, and corrected for its size", "program": "VASP 6.6.1, with our DFT code for the band gap and the permittivities, and pydefect 0.10.1 for the correction", "known_error": "Seven anion vacancies' levels were 0.2 eV from measured ones on average."}, "notes": ["Charges from +2 to −2 were calculated, in a supercell of 48 atoms whose images lie 10.6 Å apart. There, at one mean-value k-point, away from Γ, VASP relaxed 14 defect structures with PBEsol, and then, with r²SCAN, the best at each charge that the defect held. A relaxation stops, often at its first step in the second functional, once it is predicted to gain under 4 meV more in the first or 8 meV in the second, and that gain is counted. One that runs out of steps may have up to 50 meV left. The size correction (after Kumagai and Oba) uses a static permittivity of 9.4 to 9.6 by axis.", "Only the nearest neighbours are listed, so longer bonds may be left out.", "The remaining notes are on the crystal's structure and ground state.", "r²SCAN puts Cu's and Ag's filled d levels too high, so such a compound's gap is typically 0.6 to 1.1 eV too narrow, and can close."], "caution": "Some of these results are doubtful; see the notes after them.", "values": {"host_band_gap_eV": 2.54, "stable_charges": [2, 0, -1, -2], "transition_levels": [{"charges": "+2/0", "above_valence_band_eV": 1.26, "below_conduction_band_eV": 1.28}, {"charges": "0/-1", "above_valence_band_eV": 1.89, "below_conduction_band_eV": 0.65}, {"charges": "-1/-2", "above_valence_band_eV": 2.36, "below_conduction_band_eV": 0.18}]}, "structure": {"cell": {"a": 11.988, "b": 5.763, "c": 5.877, "beta": 118.54}, "sites": [["Ag", "4c", 0.135, 0, 0.871], ["Ga", "4c", 0.126, 0.4825, 0.3803], ["Se", "2a", 0, 0.7101, 0], ["S", "2b", 0, 0.2732, 0.5], ["S", "4c", 0.249, 0.2322, 0.2919]], "relaxed_in": "r²SCAN", "starting_structure": "a calculated one from the Materials Project"}, "ground_state": {"method": "r²SCAN", "program": "our DFT code", "energy_above_hull_meV_per_atom": 3, "magnetic_order": "none"}, "notes_on_the_results": {"notes": ["VASP then ran DD-RSH-CAM on five of the defect's structures and on the perfect cell, with the atoms held. Those are the states that were stable in r²SCAN or might become so, and the hybrid hasn't tested any other charge. The valence-band top is the perfect cell's highest level, moved by r²SCAN's step from its k-point to the true top, and the gap of 2.5 eV is DD-RSH-CAM's by our DFT code. DD-RSH-CAM's share of exact exchange falls from 100% at short range to 15% at long range, which is the inverse of the crystal's electronic permittivity, and is half way between at 0.4 Å.", "As the Fermi level rises through the gap, the defect's charge goes from +2 to 0, then −1, then −2. (+2/0) lies 1.26 eV above the valence-band top and 1.28 eV below the conduction-band bottom. It takes more than one electron at once (negative U), and there the charge +1 lies 0.98 eV higher. (0/−1) lies 1.89 eV above the valence-band top and 0.65 eV below the conduction-band bottom. (−1/−2) lies 2.36 eV above the valence-band top and 0.18 eV below the conduction-band bottom.", "Counting from the valence-band top, the study from r²SCAN's energies, in HSE06's gap of 2.0 eV, has (+2/0) at 0.70 eV; (0/−1) at 1.46 eV; (−1/−2) at 1.92 eV. That puts (+2/0) 1.33 eV, (0/−1) 0.57 eV and (−1/−2) 0.11 eV below HSE06's conduction-band bottom.", "At a charge of +2, its 2 nearest Ga (at first 2.40 Å away) move about 0.75 Å outwards, and its 2 nearest Ag (at first 2.68 Å away) move about 0.5 Å outwards. At a charge of 0, one Ag atom nearby moves 1.5 Å towards the site, and then has 2 S at 2.64 to 2.96 Å, 2 Ag at 2.70 to 3.16 Å and 2 Ga at 2.76 to 2.84 Å, while one other Ag atom moves 1.3 Å towards the site. At a charge of −1, with one unpaired electron and 43% of the atoms' spin on two Ga, one Ag atom nearby moves 1.4 Å towards the site, and then has 2 Ga at 2.68 to 2.91 Å, 2 S at 2.69 to 2.88 Å and 2 Ag at 2.73 to 3.19 Å, while one other Ag atom moves 1.4 Å towards the site. At a charge of −2, one Ag atom nearby moves 1.4 Å towards the site, and then has 2 Ga at 2.58 to 2.99 Å, 2 S at 2.70 to 2.84 Å and 2 Ag at 2.78 to 3.15 Å, while one other Ag atom moves 1.4 Å towards the site.", "That near the conduction-band bottom, and at so high a charge, (−1/−2) may not lie in the gap at all, given the error of the correction for the cell's size."]}, "run_times": {"this_property": ["Our DFT code, r²SCAN DFPT permittivity and Born charges with their ground state (8 atoms, 128 k-points, 726-point k-mesh for the density and further k-points of its own for the field's response): 1.9 min on 16 vCPUs (AMD EPYC).", "Our DFT code, RPA@r²SCAN dielectric matrix at one q-point with its ground state (8 atoms, 4 k-points, 744 empty bands, 150 eV screening cutoff): 15 s on 16 vCPUs (AMD EPYC).", "Our DFT code, DD-RSH-CAM single point (8 atoms, 100 k-points): 98 s on 16 vCPUs (AMD EPYC).", "Our DFT code, DD-RSH-CAM's screened stand-in single point with band energies (8 atoms, 100 k-points, bands at 3 k-points): 1.9 min on 16 vCPUs (AMD EPYC).", "Our DFT code, r²SCAN single point (8 atoms, 60 k-points): 12 s on 4 vCPUs (AMD EPYC).", "Our DFT code, HSE06 single point with band energies (8 atoms, 100 k-points, bands at 3 k-points): 99 s on 16 vCPUs (AMD EPYC).", "Our DFT code, r²SCAN single point with band energies (8 atoms, 5×5×5 k-mesh, bands at 4 k-points): 16 s on 4 vCPUs (AMD EPYC).", "Our DFT code, r²SCAN DFPT Γ-point phonons, permittivity and Born charges with their ground state (8 atoms, 128 k-points, 726-point k-mesh for the density and further k-points of its own for the field's response): 2.3 min on 16 vCPUs (AMD EPYC).", "pydefect, finite-size charge corrections, 22 runs: 2 to 4 s each on 4 vCPUs, summing to 65 s.", "Its runs, timed or not, include those on the perfect crystal, and the semilocal search for the defect's structures."]}}